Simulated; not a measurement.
{"formula": "Fe5O7", "space_group": "Cm", "property": "effective masses", "method": {"name": "r²SCAN+U without spin–orbit coupling or phonons, as the bare bands' conductivity masses, averaged over each edge's carriers at 300 K", "program": "The DFT code and BoltzTraP2 26.3.1"}, "notes": ["A carrier's mass is the harmonic mean over directions.", "The distance to the next band is the least at one k-point, among the states within 0.1 eV of the edge.", "A density-of-states mass is that of one band with both spins which would hold as many carriers.", "The moments are held in their order, which a real crystal may have lost at 300 K. Another order, even of nearly the same energy, can halve or double a heavy mass.", "Values are capped at 50 mₑ. A heavier mass is only rough, and the interpolation's noise can make it far too light.", "These masses can depend strongly on the U, and with the same U two codes differed by a quarter in one of our tests. Real carriers in such a crystal may hop as small polarons, which are left out.", "Coordinates of k are in the reciprocal axes of the conventional cell.", "The remaining notes are on the crystal's structure and ground state.", "In our tests on oxides, the gap in r²SCAN with a U missed measured ones by 0.5 eV on average, and was about as often too wide as too narrow.", "r²SCAN+U can choose the wrong magnetic order, or give one to a crystal that really has none.", "With a U, an order of the d orbitals can distort a crystal far more than it really does."], "caution": "Some of these results are doubtful; see the notes after them.", "values": {"electron_mass_mₑ": 2.6, "electron_masses_by_direction_mₑ": {"along b": 0.92, "along a": 18, "normal to the ab plane": "over 50"}, "electron_density_of_states_mass_mₑ": 4.1, "effective_density_of_conduction_states_at_300_K_per_cm3": 2.1e+20, "conduction_bottom_at": "zone-boundary point k = (1, 0, 0)", "distance_to_the_next_conduction_band_of_its_spin_eV": 0.18, "distance_to_the_conduction_bottom_of_the_other_spin_eV": 0.06, "hole_mass_mₑ": 7.8, "hole_masses_by_direction_mₑ": {"along b": 2.8, "along a": 40, "normal to the ab plane": "over 50"}, "hole_density_of_states_mass_mₑ": 9.3, "effective_density_of_valence_states_at_300_K_per_cm3": 7.1e+20, "valence_top_at": "near k = (0, 0.47, 0.49)", "distance_to_the_next_valence_band_of_its_spin_eV": 1.59, "distance_to_the_valence_top_of_the_other_spin_eV": 0.91}, "structure": {"cell": {"a": 9.618, "b": 2.882, "c": 8.766, "beta": 105.06}, "sites": [["Fe", "2a", 0, 0, 0], ["Fe", "2a", 0.1067, 0, 0.4028], ["Fe", "2a", 0.2171, 0, 0.826], ["Fe", "2a", 0.4116, 0, 0.5965], ["Fe", "2a", 0.8072, 0, 0.2221], ["O", "2a", 0.062, 0, 0.6267], ["O", "2a", 0.1435, 0, 0.1955], ["O", "2a", 0.369, 0, 0.0422], ["O", "2a", 0.4572, 0, 0.3697], ["O", "2a", 0.6069, 0, 0.9083], ["O", "2a", 0.7632, 0, 0.4692], ["O", "2a", 0.844, 0, 0.7705]], "relaxed_in": "r²SCAN+U (U = 2.5 eV on Fe)", "starting_structure": "a calculated one from the Materials Project"}, "ground_state": {"method": "r²SCAN+U", "program": "dft", "energy_above_hull_meV_per_atom": 126, "magnetic_order": "ferrimagnetic"}, "notes_on_the_results": {"notes": ["Electrons, whose edge lies at the zone-boundary point k = (1, 0, 0): 0.92 mₑ along b, 17.8 along a and 460 normal to the ab plane, with a harmonic mean of 2.62. Their density-of-states mass, that of one band with both spins which would hold as many carriers as all their valleys do, is 4.12 mₑ. At the edge's own wavevector, the next band of its spin lies 0.19 eV higher. Among the states within 0.1 eV of the edge, that vertical distance falls to about 0.18 eV. The other spin's edge lies about 0.06 eV higher.", "Holes, whose edge lies at a point near k = (0, 0.47, 0.49): 2.79 mₑ along b, 40.3 along a and 2500 normal to the ab plane, with a harmonic mean of 7.81. Their density-of-states mass, that of one band with both spins which would hold as many carriers as all their valleys do, is 9.29 mₑ. At the edge's own wavevector, the next band of its spin lies 1.83 eV lower. Among the states within 0.1 eV of the edge, that vertical distance falls to about 1.59 eV. The other spin's edge lies about 0.91 eV lower.", "The gap of these bands, 0.46 eV, is well under HSE06's, 0.79, but HSE06 can overstate the gaps of such compounds, so either may be the nearer.", "The real crystal may be a metal, without these band edges.", "The remaining notes are on the crystal's structure and ground state.", "The crystal's relaxation began in space group C2/m with 12 atoms in the primitive cell, and didn't keep that symmetry."], "on_the_method": {"known_error": "We have no test on magnets or on bands as narrow as its holes', whose masses depend strongly on the functional and the U, and whose real carriers often hop as small polarons."}}, "run_times": {"this_property": ["r²SCAN+U single point with band energies, 6 runs (12 atoms, 960 k-points, spin-polarised): from 65 s (bands at 136 k-points) to 2.8 min (bands at 299 k-points) on 16 vCPUs, summing to 12 min.", "BoltzTraP2, band interpolation and Boltzmann transport (12 atoms, 5 bands, 543 irreducible k-points): 15 s on 4 vCPUs (AMD EPYC).", "Together these used 3.2 vCPU-hours."]}}